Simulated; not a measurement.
{"formula": "AgUCl6", "space_group": "C2/m", "property": "orbital make-up of the electronic states", "method": {"name": "r²SCAN+rVV10, with Löwdin's projections of the states", "program": "our DFT code", "known_error": "In our tests on 61 crystals, our DFT code and VASP agreed within 0.05 eV on a centre and 1 point on a share nine times in ten, but another choice of orbitals often changes a share by 10 to 60% of itself, and typically moves a centre by 0.1 eV, or by 0.3 for an early metal's d and 0.7 for a metal's p."}, "notes": ["Our DFT code projects the states on free atoms' orbitals, made orthogonal by Löwdin's method, and our own script averages over energy, so counts and shares are approximate.", "A shell's centre is the mean energy of the middle 80% of its filled states, over all its element's atoms, and its marks are the means around their 10% and 90% points. Its count includes its share of the bonds, so a formally empty shell has one too.", "Energies are from the valence-band top, and states are counted down to −12 eV, or −17 for U 6d and Cl 3p. A shell may have gaps between its marks, so its centre is a mean and needn't be a level. Weight in a distant band can pull a mark far out, and the centre too.", "In reality the 5f states of U are much changed by spin–orbit coupling and by correlation, which are left out, so their figures are only a rough guide.", "The shares of the highest filled and the lowest empty state are means over any states that are degenerate with them. Those within 0.3 eV can differ, since a flatter band nearby can outweigh that state.", "The rest of the states lies in shells that aren't named, such as most elements' outer s, or in no orbital, as between the atoms. Most metals' empty p shells aren't projected on, so their neighbours' counts and shares take in part of that weight.", "The d shell of U is wide enough to take in part of the neighbours' states, so its weight in the filled states can be too high.", "The remaining notes are on the crystal's structure and ground state.", "A partly filled 5f shell has several states in r²SCAN, and a calculation can end in one that is up to 0.1 eV per atom above the lowest, with another gap and another ranking of the magnetic orders. In our tests against measurement, r²SCAN bound uranium's fluorides and chlorides too strongly, by 0.06 to 0.24 eV per atom, and most at its highest valences.", "The ground state's moments on uranium are the spins alone, without the orbital moments that spin–orbit coupling brings. The real moments on uranium, and their order, may be quite different, or they may vanish.", "r²SCAN puts the filled 5f levels of uranium too high and the empty ones too low, so the real gap may be much wider than r²SCAN's, as it was by 1.5 to 2 eV in our tests of three dioxides.", "With spin–orbit coupling a gap in r²SCAN+rVV10 is usually too narrow, so it needn't be nearer the real one than the gap without.", "r²SCAN+rVV10 can choose the wrong magnetic order, or give one to a crystal that really has none."], "caution": "The crystal's structure or ground state is in some doubt; see the notes after the results.", "values": {"filled_shells": {"Ag 4d": {"electrons_per_atom": 9.9, "centre_eV": -2.15, "lower_mark_eV": -3.8, "upper_mark_eV": -0.7}, "U 6d": {"electrons_per_atom": 2.4, "centre_eV": null, "lower_mark_eV": null, "upper_mark_eV": -2.5}, "U 5f": {"electrons_per_atom": 2.7, "centre_eV": -1.41, "lower_mark_eV": -3.0, "upper_mark_eV": -0.3}, "Cl 3p": {"electrons_per_atom": 5.2, "centre_eV": -2.66, "lower_mark_eV": -4.0, "upper_mark_eV": -1.3}}, "shares_within_0.3_eV_of_the_valence_band_top_percent": {"U 5f": 48, "Cl 3p": 28, "Ag 4d": 23, "the rest": 1}, "shares_within_0.3_eV_of_the_conduction_band_bottom_percent": {"U 5f": 84, "Cl 3p": 14, "Ag 4d": 1, "the rest": 2}, "shares_of_the_highest_filled_state_percent": {"Cl 3p": 58, "Ag 4d": 42, "the rest": 1}, "shares_of_the_lowest_empty_state_percent": {"U 5f": 78, "Cl 3p": 19, "the rest": 2}}, "structure": {"cell": {"a": 6.505, "b": 11.003, "c": 6.414, "beta": 110.06}, "sites": [["Ag", "2a", 0, 0, 0], ["U", "2d", 0, 0.5, 0.5], ["Cl", "4i", 0.257, 0, 0.7317], ["Cl", "8j", 0.2328, 0.3332, 0.7449]], "relaxed_in": "r²SCAN+rVV10", "starting_structure": "a calculated one from the Open Quantum Materials Database"}, "ground_state": {"method": "r²SCAN+rVV10", "program": "our DFT code", "energy_above_hull_meV_per_atom": 11, "magnetic_order": "antiferromagnetic", "kind_of_order_is_decided_in_this_method": false}, "notes_on_the_results": {"notes": ["Part of U 6d lies far down, among the s bands, which pull its lower mark down to −15.0 eV, and can pull its centre too, which comes out at −5.86 eV, so neither is given as a value.", "The remaining notes are on the crystal's structure and ground state.", "The crystal lies 11 meV per atom above another structure of this formula, one from our own calculations in space group R-3.", "The magnetic order is undecided, since the lowest states are too close to rank with confidence.", "The gap depends on the order: in r²SCAN+rVV10 and on the same k-points, another state, with a net moment of 1.0 μB per formula unit, has a gap that is 0.10 eV narrower."]}, "run_times": {"this_property": ["Our DFT code, r²SCAN+rVV10 single point with density of states (16 atoms, 75 k-points, 500-point k-mesh for the density of states, spin-polarised): 83 s on 16 vCPUs (Intel Xeon)."]}}